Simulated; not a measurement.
{"formula": "YSiO2N", "space_group": "C2/c", "property": "point defect", "of": {"defect": "Si vacancy", "site": ["Si", "8f", 0.2161, 0.4562, 0.125]}, "method": {"name": "HSE06 supercell at one k-point, with the atoms held where r²SCAN left them after a search in PBEsol, and corrected for its size", "program": "VASP 6.6.1, with our DFT code for the band gap and the permittivities, and pydefect 0.10.1 for the correction"}, "notes": ["At a charge of −2 or above, the vacancy's holes can bond the anions around it in many ways. So further starting structures brought those anions together, or moved one towards the empty site. The most promising new structures, if any, were also relaxed in r²SCAN, and count where it finds them clearly lower. A still lower one isn't ruled out.", "Only the nearest neighbours are listed, so longer bonds may be left out.", "The remaining notes are on the crystal's structure and ground state.", "The gap in r²SCAN is typically 20 to 30% too narrow, by our tests."], "caution": "Some of these results are doubtful; see the notes after them.", "values": {"host_band_gap_eV": 5.77, "stable_charges": null, "transition_levels": [{"charges": "+2/+1", "above_valence_band_eV": 2.11, "below_conduction_band_eV": 3.66}, {"charges": "+1/-1", "above_valence_band_eV": null, "below_conduction_band_eV": null}, {"charges": "-1/-2", "above_valence_band_eV": 2.87, "below_conduction_band_eV": 2.9}, {"charges": "-2/-4", "above_valence_band_eV": 3.31, "below_conduction_band_eV": 2.46}]}, "structure": {"cell": {"a": 7.03, "b": 12.197, "c": 18.19, "beta": 90.86}, "sites": [["Y", "4a", 0, 0, 0], ["Y", "4e", 0, 0.0084, 0.25], ["Y", "4e", 0, 0.3186, 0.25], ["Y", "4e", 0, 0.6551, 0.25], ["Y", "8f", 0.0196, 0.3344, 0.5006], ["Si", "8f", 0.0798, 0.1722, 0.6288], ["Si", "8f", 0.205, 0.2106, 0.1211], ["Si", "8f", 0.2161, 0.4562, 0.125], ["O", "8f", 0.1383, 0.1535, 0.1982], ["O", "8f", 0.1435, 0.1555, 0.042], ["O", "8f", 0.1641, 0.4841, 0.7028], ["O", "8f", 0.1663, 0.483, 0.5465], ["O", "8f", 0.1942, 0.1769, 0.708], ["O", "8f", 0.1966, 0.175, 0.5516], ["N", "8f", 0.0421, 0.0524, 0.8732], ["N", "8f", 0.0538, 0.2888, 0.8746], ["N", "8f", 0.0966, 0.3355, 0.123]], "relaxed_in": "r²SCAN", "starting_structure": "a measured one from the Crystallography Open Database"}, "ground_state": {"method": "r²SCAN", "program": "our DFT code", "energy_above_hull_meV_per_atom": 0, "magnetic_order": "none"}, "notes_on_the_results": {"notes": ["By its imaginary polar vibration the perfect crystal would distort at 0 K, and these numbers are for the undistorted form.", "Charges from +2 to −4 were calculated, in a supercell of 180 atoms whose images lie 12.2 Å apart. There, at one mean-value k-point, away from Γ, VASP relaxed 55 defect structures with PBEsol, and then, with r²SCAN, the best at each charge that the defect held. A relaxation stops, often at its first step in the second functional, once it is predicted to gain under 4 meV more in the first or 8 meV in the second, and that gain is counted. One that runs out of steps may have up to 50 meV left. The size correction (after Kumagai and Oba) uses a static permittivity taken as 11 to 32 by axis. In our DFT code's perturbation theory with r²SCAN a polar vibration is imaginary, at 31i cm⁻¹, so the crystal has no static permittivity of its own, and that vibration is taken as real and very soft. Of three sites it is on the one that is lowest at a charge of −4, by 0.15 and 0.20 eV in PBEsol. Its other charges were started only there, and on another site its levels may differ.", "VASP then ran HSE06 on seven of the defect's structures and on the perfect cell, with the atoms held. Those are the states that were stable in r²SCAN or might become so, and the hybrid hasn't tested any other charge. The valence-band top is the perfect cell's highest level, moved by r²SCAN's step from its k-point to the true top, and the gap of 5.8 eV is HSE06's by our DFT code.", "At a charge of 0 it was run only without spin, between two states that have spin. So a lower state there may have been missed, and the level that skips it isn't settled.", "As the Fermi level rises through the gap, the defect's charge seems to go from +2 to +1, then −1, then −2, then −4. (+2/+1) lies 2.11 eV above the valence-band top and 3.66 eV below the conduction-band bottom. (+1/−1) isn't settled, and came out 2.13 eV above the valence-band top and 3.64 eV below the conduction-band bottom. It takes more than one electron at once, but there the charge 0 lies 0.05 eV higher, so near that a negative U isn't shown. (−1/−2) lies 2.87 eV above the valence-band top and 2.90 eV below the conduction-band bottom. (−2/−4) lies 3.31 eV above the valence-band top and 2.46 eV below the conduction-band bottom. It takes more than one electron at once (negative U), and there the charge −3 lies 0.63 eV higher.", "Counting from the valence-band top, the study from r²SCAN's energies, in the same gap, has (+2/−1) at 2.06 eV; (−1/−2) at 2.88 eV; (−2/−4) at 3.21 eV.", "At a charge of −4, its 2 nearest O (at first 1.64 Å away) move about 0.35 Å outwards, and its 2 nearest N (at first 1.70 Å away) move about 0.5 Å outwards. At a charge of −2, its 2 nearest O (at first 1.64 Å away) move about 0.6 Å outwards, and its 2 nearest N (at first 1.70 Å away) move about 0.4 Å inwards, and two N have formed a bond of 1.54 Å. At a charge of −1, with one unpaired electron and 74% of the atoms' spin on two N, its 2 nearest O (at first 1.64 Å away) move about 0.55 Å outwards, and its 2 nearest N (at first 1.70 Å away) move about 0.45 Å inwards, and two N have formed a bond of 1.37 Å. At a charge of +1, with one unpaired electron and 68% of the atoms' spin on two N, one O atom nearby moves 1.4 Å, and then has 1 N at 1.36 Å, and 3 atoms have between them formed 1 N–N bond of 1.35 Å and 1 N–O bond of 1.36 Å. At a charge of +2, one O atom nearby moves 1.4 Å, and then has 1 N at 1.29 Å, and 3 atoms have between them formed 1 N–N bond of 1.26 Å and 1 N–O bond of 1.29 Å.", "At a charge of +2, HSE06 leaves a force of 1.0 eV/Å, net of any in the perfect cell, on an atom, so that state might gain up to some tenths of an eV by relaxing.", "The study in r²SCAN has these doubts, which the hybrid hasn't tested. With the Fermi level at the valence-band top, N on Si's site and a distant vacancy of N together cost 1.2 eV less, so there this vacancy may turn into such a pair.", "HSE06 often makes so wide a gap too narrow, by a few tenths of an eV or, in the widest, by over 2 eV, so levels may lie further from one edge or both than is given, and one just inside the true gap may be missed."], "on_the_method": {"known_error": "This sort of defect wasn't checked systematically, but donors' levels deeper than 0.1 eV were 0.3 eV from measured ones on average, and anion vacancies' 0.5 eV."}}, "run_times": {"this_property": ["Our DFT code, r²SCAN single point (60 atoms, 12 k-points): 6 s on 16 vCPUs (AMD EPYC).", "Our DFT code, HSE06 single point with band energies (60 atoms, 9 k-points, bands at 4 k-points): 9.0 min on 16 vCPUs (AMD EPYC).", "Our DFT code, r²SCAN single point with band energies (60 atoms, 30 k-points, bands at 4 k-points): 13 s on 16 vCPUs (AMD EPYC).", "Our DFT code, r²SCAN DFPT Γ-point phonons, permittivity and Born charges with their ground state (60 atoms, 12 k-points, further k-points of its own for the field's response): 3.6 min on 16 vCPUs (AMD EPYC).", "pydefect, finite-size charge corrections, 55 runs: 2 to 5 s each on 4 vCPUs, summing to 2.8 min.", "Its runs, timed or not, include those on the perfect crystal, and the semilocal search for the defect's structures."]}}